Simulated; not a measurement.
{"formula": "K3Na2TcO6", "space_group": "C2/m", "property": "effective masses", "method": {"name": "r²SCAN without spin–orbit coupling or phonons, as the bare bands' conductivity masses, averaged over each edge's carriers at 300 K", "program": "The DFT code and BoltzTraP2 26.3.1", "known_error": "We have no test on bands as narrow as its holes', whose masses depend strongly on the functional, and whose real carriers often hop as small polarons, while in our tests the electrons' masses of 12 semiconductors were 8% off HSE06's."}, "notes": ["A carrier's mass is the harmonic mean over directions.", "The distance to the next band is the least at one k-point, among the states within 0.1 eV of the edge.", "Coordinates of k are in the reciprocal axes of the conventional cell.", "The remaining notes are on the crystal's structure and ground state.", "The gap in r²SCAN is typically 20 to 30% too narrow, by our tests."], "structure": {"cell": {"a": 5.811, "b": 10.015, "c": 6.151, "beta": 108.11}, "sites": [["K", "2a", 0, 0, 0], ["K", "4g", 0, 0.3236, 0], ["Na", "4h", 0, 0.1659, 0.5], ["Tc", "2d", 0, 0.5, 0.5], ["O", "4i", 0.2971, 0, 0.6889], ["O", "8j", 0.1965, 0.3655, 0.6842]], "relaxed_in": "r²SCAN", "starting_structure": "a calculated one from the Alexandria database"}, "values": {"electron_mass_mₑ": 1.8, "electron_masses_by_direction_mₑ": {"at 8° from the normal to the bc plane": 1.5, "along b": 1.7, "at 8° from c": 2.6}, "electron_density_of_states_mass_mₑ": 3.0, "effective_density_of_conduction_states_at_300_K_per_cm3": 1.3e+20, "conduction_bottom_at": "zone-boundary point k = (0, 1, 0)", "distance_to_the_next_conduction_band_eV": 0.21, "hole_mass_mₑ": 6.7, "hole_masses_by_direction_mₑ": {"along [101]": 3.4, "along b": 11, "at 2° from [10−1]": 16}, "hole_density_of_states_mass_mₑ": 9.7, "effective_density_of_valence_states_at_300_K_per_cm3": 7.6e+20, "valence_top_at": "zone-boundary point k = (0, 1, 0.5)", "distance_to_the_next_valence_band_eV": 0.0}, "ground_state": {"method": "r²SCAN", "program": "dft", "energy_above_hull_meV_per_atom": 10, "magnetic_order": "none"}, "run_times": {"this_property": ["r²SCAN single point with band energies (12 atoms, 63 k-points, bands at 94 k-points): 23 s on 4 vCPUs (Intel Xeon).", "r²SCAN single point with band energies, 4 runs (12 atoms, 63 k-points): from 8 s (bands at 302 k-points) to 24 s (bands at 320 k-points) on 16 vCPUs, summing to 60 s.", "BoltzTraP2, band interpolation and Boltzmann transport (12 atoms, 9 bands, 582 irreducible k-points): 10 s on 4 vCPUs (Intel Xeon).", "Together these used 18 vCPU-minutes."]}}